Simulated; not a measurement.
{"formula": "CrH2C4PO4", "space_group": "Cmce", "property": "lattice thermal conductivity", "of": {"temperature_K": 600}, "method": {"name": "the phonons' Boltzmann equation with three-phonon, four-phonon and isotope scattering, and wave-like tunnelling between branches, on forces from r²SCAN+rVV10", "program": "The DFT code, phono3py 4.13 and FourPhonon 1.3, with our own scripts for the force constants", "known_error": "In our tests near 300 K, some in PBEsol, crystals that were too anharmonic for this method or had imaginary modes came out at 0.3 to 4 times the measured value."}, "notes": ["An element's sites are numbered in the order in which the structure lists them.", "Wavevectors q are in the reciprocal axes of the conventional cell.", "The remaining notes are on the crystal's structure and ground state.", "In a crystal of molecules, the gap in r²SCAN+rVV10 was typically 35 to 45% narrower than by G₀W₀ in our tests."], "caution": "Some of these results are doubtful; see the notes after them.", "values": {"conductivity_W_per_m_K": null}, "structure": {"cell": {"a": 12.115, "b": 11.292, "c": 9.523}, "sites": [["Cr", "8d", 0.1208, 0, 0], ["H", "8f", 0, 0.1713, 0.2271], ["H", "8f", 0, 0.2567, 0.0239], ["C", "16g", 0.1222, 0.0734, 0.8232], ["C", "16g", 0.2323, 0.1, 0.0628], ["P", "8f", 0, 0.1427, 0.0832], ["O", "16g", 0.1267, 0.1162, 0.7139], ["O", "16g", 0.1967, 0.1585, 0.3972]], "relaxed_in": "r²SCAN+rVV10", "starting_structure": "a measured one from the Crystallography Open Database"}, "ground_state": {"method": "r²SCAN+rVV10", "program": "dft", "energy_above_hull_meV_per_atom": 687, "magnetic_order": "none"}, "notes_on_the_results": {"notes": ["The conductivity isn't settled, since the calculation gives its phonons a mean width of 53.8% of their frequencies, counting none as over 100%, which is too wide for the method, whose limit is 8%. That width may be the method's error, since the crystal has stiff bonds, with phonons up to 2474 cm⁻¹, and where such bonds swing, as in a molecular ion, this method can overstate four-phonon scattering. Without four-phonon scattering, whose calculated rates are unsure once they are so high, the mean width would be 5.1%. The fitted force constants give no imaginary phonon.", "Much of the heat would pass by tunnelling between modes, which this method overestimates in a crystal of weakly bound layers, chains or molecules. The solution itself came to 1.78 W/(m K), as a mean over directions. That and the figures below may be far off, and count as no values. In our tests, crystals that were too anharmonic mostly came out at 0.4 to 0.9 times their measured conductivities, but CuI at 4 times. The force constants were fitted to the forces in 36 randomly displaced supercells, with Born charges found by perturbation theory with r²SCAN.", "By direction, the solution came to 1.18 W/(m K) along a, 1.65 along b and 2.51 along c. The lowest isn't settled, since much of it is tunnelling between modes, which this method overestimates across weakly bound layers or chains. The middle principal value, 1.65, may be too high, since 96% of it is tunnelling between modes, which this method overestimates across weakly bound chains or molecules.", "The heat capacity is 2.40 MJ/(m³ K). In displacements as large as classical thermal motion's, the cubic forces are 21% of the harmonic ones. The strongest bonds set that figure, which says little of a loosely held atom. Over all the modes, most of which carry little heat, the phonons' widths are on average 53.8% of their frequencies, and would be 5.1% without four-phonon scattering. Four-phonon collisions make 58% of the scattering of those that carry the heat.", "Half of the heat is carried by phonons below 28 cm⁻¹, and nine tenths below 54, in a spectrum that reaches 2474 and whose widest gap runs from 1126 to 1952. Half is carried by free paths of over 1.5 nm, in modes that hold 0.33% of the heat capacity. Half is carried by phonons that are faster than 1.8 km/s, and half by those that live longer than 0.80 ps. These medians follow whichever modes still carry the heat, so more scattering can raise them.", "By frequency, in steps of 20 cm⁻¹ from zero, the shares of the heat are 25, 54, 12, 1, 1, 1 and 1%, with 5% above 140. By branch, counted from the lowest at each wavevector, the first 6 carry 29, 30, 24, 3, 5 and 1%, and the other 138 together 9%.", "These are the 8 modes with the largest shares of the heat on this mesh of 90 wavevectors, each with its number of equivalent wavevectors, its frequency, speed and lifetime, and their joint share: branch 1 at q = (0, 0, 1/5), ×2, 13 cm⁻¹, 1.9 km/s, 8.0 ps, 8.7%; branch 3 at q = (0, 1/3, 1/5), ×4, 38 cm⁻¹, 2.7 km/s, 1.2 ps, 7.0%; branch 3 at q = (0, 0, 1/5), ×2, 22 cm⁻¹, 3.1 km/s, 2.2 ps, 6.5%; branch 2 at q = (0, 1/3, 0), ×2, 20 cm⁻¹, 2.0 km/s, 2.6 ps, 5.4%; branch 2 at q = (1/3, 1/3, 0), ×4, 26 cm⁻¹, 2.0 km/s, 1.3 ps, 4.1%; branch 2 at q = (1/3, 0, 0), ×2, 19 cm⁻¹, 2.1 km/s, 1.6 ps, 3.2%; branch 2 at q = (1/3, 1/3, 1/5), ×8, 29 cm⁻¹, 1.8 km/s, 0.69 ps, 2.9%; branch 1 at q = (1/3, 1/3, 1/5), ×8, 28 cm⁻¹, 1.8 km/s, 0.65 ps, 2.9%. The modes nearest Γ also stand for the longer waves that the mesh misses, so their shares, and those of the lowest frequencies, depend on the mesh. The four-phonon rates are sampled at random, so the lifetime and share of a mode that is scattered mostly that way can be far off.", "It would be 10% higher without four-phonon scattering, the same with one isotope of each element, and the same by relaxation times. Tunnelling between modes gives 97% of it, or 1.7 W/(m K), which is left out of the shares of the heat above. In grains of 100 nm, whose walls scatter every phonon, it is 1.78 W/(m K), or 100% as much. That includes 1.7 W/(m K) of tunnelling, which was calculated again with the walls' scattering added to the modes' widths. Of the heat in those grains, tunnelling aside, half is carried below 29 cm⁻¹ and nine tenths below 55, and the lowest three branches carry 82%. Tunnelling isn't calculated again for the mean values without four-phonon scattering and with one isotope of each element, but is held at 1.7 W/(m K).", "By the fitted force constants, the lowest optical mode at Γ is 47 cm⁻¹, with 37% of its kinetic energy on O (23% on O2 and 14% on O1), 25% on Cr, 21% on C (14% on C2) and 16% on P; and the lowest mode of the waves that double the cell, at the zone-boundary point q = (1, 0, 0), is 31 cm⁻¹, with 58% of its kinetic energy on O (32% on O1 and 27% on O2), 25% on C (13% on C2 and 11% on C1) and 10% on Cr. Under 40 cm⁻¹ the fit can be off by tens of cm⁻¹, and can hide a weak instability. A mode can be low because its atoms are heavy, so these shares needn't show which atom is held most loosely.", "At 600 K its phonons are strongly damped. Heat then also shifts their frequencies, which is left out, and can change the value by a third or more. The widths and the four-phonon share may be too high, and the conductivity too low, since the crystal has stiff bonds, with phonons up to 2474 cm⁻¹, and where such bonds swing, as in a molecular ion, this method can overstate four-phonon scattering. Hydrogen's zero-point motion is large, and its effect on the force constants is left out. In our test, r²SCAN gave LiH 1.5 times its measured conductivity, and NaH 3 times a pressed pellet's.", "A separate calculation of its harmonic spectrum, by frozen waves, found no imaginary mode at its own wavevectors.", "The remaining notes are on the crystal's structure and ground state.", "Its volume ends 6% smaller than in the measured structure from which it began. The calculation leaves out thermal and zero-point expansion."]}, "run_times": {"this_property": ["Drawing of randomly displaced supercells: 4 s on 4 vCPUs (AMD EPYC).", "r²SCAN+rVV10 single point, 40 runs: from 8 s (144 atoms, 1 k-point) to 97 s (240 atoms, 4 k-points) on 16 vCPUs, summing to 19 min.", "r²SCAN DFPT permittivity and Born charges with their ground state (48 atoms, 32 k-points, further k-points of its own for the field's response): 55 s on 16 vCPUs (Intel Xeon).", "phono3py and FourPhonon, phonon Boltzmann transport with three-phonon scattering and randomly sampled four-phonon processes, after a fit of force constants to given forces (48 atoms, 90 three-phonon q-points): 12 min on 16 vCPUs (AMD EPYC).", "Together these used 8.4 vCPU-hours."]}}